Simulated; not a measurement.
{"formula": "Ca3Au3Ge", "space_group": "C2/m", "property": "electric field gradients and quadrupole couplings", "method": {"name": "r²SCAN", "program": "dft", "known_error": "These runs use's own PAW data, which differ from the ground state's."}, "notes": ["The gradients are for atoms at rest. Vzz is the tensor's principal value of largest size. A coupling is the size of eQVzz/h, for the isotope's tabulated quadrupole moment Q (Stone, IAEA, INDC(NDS)-0833, 2021). A site's number counts its element's sites in the structure's order.", "Spin–orbit coupling is left out, which can move the gradients at and beside Au. In our tests it moved some heavy elements' by next to nothing, and Bi's in Bi₂Se₃ by over half."], "caution": "Some of these results are doubtful; see the notes after them.", "structure": {"cell": {"a": 10.884, "b": 4.29, "c": 15.147, "beta": 109.08}, "sites": [["Ca", "4i", 0.0305, 0, 0.3901], ["Ca", "4i", 0.1056, 0, 0.9209], ["Ca", "4i", 0.2472, 0, 0.2333], ["Au", "4i", 0.3601, 0, 0.456], ["Au", "4i", 0.3848, 0, 0.9227], ["Au", "4i", 0.4704, 0, 0.7662], ["Ge", "4i", 0.2623, 0, 0.6102]], "relaxed_in": "r²SCAN", "starting_structure": "a calculated one from the Alexandria database"}, "values": {"sites": {"Ca1": {"Vzz_1e21_V_per_m2": 1.54, "asymmetry": 0.53, "isotope": "43Ca", "quadrupole_coupling_size_MHz": 1.52, "highest_NQR_line_MHz": 0.317}, "Ca2": {"Vzz_1e21_V_per_m2": -0.8, "asymmetry": 0.36, "isotope": "43Ca", "quadrupole_coupling_size_MHz": 0.787, "highest_NQR_line_MHz": 0.166}, "Ca3": {"Vzz_1e21_V_per_m2": -0.31, "asymmetry": 0.5, "isotope": "43Ca", "quadrupole_coupling_size_MHz": 0.301, "highest_NQR_line_MHz": 0.063}, "Au1": {"Vzz_1e21_V_per_m2": 19.7, "asymmetry": 0.43, "Vzz_axis": "at 87° to its shortest bond (to Ge)", "isotope": "197Au", "quadrupole_coupling_size_MHz": 261, "highest_NQR_line_MHz": 134}, "Au2": {"Vzz_1e21_V_per_m2": 14.4, "asymmetry": 0.7, "Vzz_axis": "along b", "isotope": "197Au", "quadrupole_coupling_size_MHz": 190, "highest_NQR_line_MHz": 102}, "Au3": {"Vzz_1e21_V_per_m2": -24.3, "asymmetry": 0.56, "Vzz_axis": "towards a neighbouring Ge", "isotope": "197Au", "quadrupole_coupling_size_MHz": 322, "highest_NQR_line_MHz": 169}, "Ge": {"Vzz_1e21_V_per_m2": 6.29, "asymmetry": 0.24, "isotope": "73Ge", "quadrupole_coupling_size_MHz": 29.8, "highest_NQR_line_MHz": 4.95}}}, "ground_state": {"method": "r²SCAN", "program": "dft", "energy_above_hull_meV_per_atom": 59, "magnetic_order": "none"}, "notes_on_the_results": {"notes": ["By Löwdin's projections in the DFT code, Au1's d orbitals hold 9.60 electrons, and dxy + dx²−y² − (dxz + dyz)/2 − dz² is −0.03, with z along the axis of Vzz; Au2's d orbitals hold 9.72 electrons, and dxy + dx²−y² − (dxz + dyz)/2 − dz² is −0.01, with z along the axis of Vzz; Au3's d orbitals hold 9.68 electrons, and dxy + dx²−y² − (dxz + dyz)/2 − dz² is +0.04, with z along the axis of Vzz. These counts move charge from anions to cations, so they compare only between sites with like neighbours, and to about 0.03 electron. A positive imbalance makes Vzz more positive, but uneven p orbitals, which aren't counted, often outweigh it.", "The gradient at Au1, Au2 and Au3 is less sure than the known error says. Those of linear gold(I) were 11 to 38% too small, and those of square-planar gold(III) up to 1.9 mm/s off, most of all where the measured one is near zero.", "At Ca1, Ca2, Ca3 and Ge, a coarser mesh of k-points may change the gradient by up to a quarter, or by 0.04 × 10²¹ V/m² where it is small."]}, "run_times": {"this_property": ["r²SCAN single point with electric field gradients (14 atoms, 720 k-points): 87 s on 16 vCPUs (Intel Xeon).", "r²SCAN single point with electric field gradients on a coarser k-mesh as a check (14 atoms, 288 k-points): 1.7 min on 4 vCPUs (Intel Xeon).", "r²SCAN single point (14 atoms, 288 k-points): 51 s on 16 vCPUs (Intel Xeon).", "Together these used 44 vCPU-minutes."]}}